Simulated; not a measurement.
{"formula": "Ca3Ni2", "space_group": "Cmmm", "property": "magnetic ground state among collinear orders", "method": {"name": "r²SCAN", "program": "dft", "known_error": "On metals of V to Ni other than oxides and halides in our tests, it told rightly whether a magnet has a net moment or is an antiferromagnet in 82 of 96, made strong magnets' net moments 14% too large on average, and gave moments to 13 of 22 that have no magnetic order. Its competing phases and elements may have used any of our builds. Put on one zero, their energies agreed within 0.13 meV per atom in nine of ten, but about one magnetic run in fifty ended in another state."}, "notes": ["The moments are spins alone, and a site's is that within a sphere whose radius is about 0.4 of its atom's shortest bond.", "Plain r²SCAN's moments in the antiferromagnetic metals that we tested were about right where the measured ones are large, but 1 to 2 μB too high where those are about 2 μB or less. Plain r²SCAN also gives moments, small or large, to many metals that have no magnetic order."], "caution": "Some of these results are doubtful; see the notes after them.", "values": {"magnetic_order": "antiferromagnetic", "kind_of_order_is_decided_in_this_method": false, "net_moment_μB_per_formula_unit": 0.0, "site_moments_μB": {"Ni": [0.2, -0.2]}, "list_of_orders": [{"order": "the ground state's order (spins opposed in all of the Ni–Ni pairs at 4.23 Å)", "energy_meV_per_magnetic_atom": -1.4}, {"order": "parallel spins (0.1 μB on Ni)", "energy_meV_per_magnetic_atom": 0}]}, "structure": {"cell": {"a": 4.026, "b": 15.036, "c": 4.217}, "sites": [["Ca", "2a", 0, 0, 0], ["Ca", "4j", 0, 0.3446, 0.5], ["Ni", "4i", 0, 0.2136, 0]], "relaxed_in": "r²SCAN", "starting_structure": "a calculated one from the Alexandria database"}, "ground_state": {"method": "r²SCAN", "program": "dft", "energy_above_hull_meV_per_atom": 54}, "notes_on_the_results": {"notes": ["By their coarse meshes of k-points, the list's energies can be several meV off.", "The crystal lies 54 meV per atom above another structure of this formula, one from our own calculations in space group C2/m.", "The magnetic order is undecided, since the lowest states are too close to rank with confidence. The values are for one of them. Spins are parallel out to 4.03 Å, and opposed in all of the Ni–Ni pairs at 4.22 Å and in all at 4.80 Å. Only some starts reach its moments, and DFT often gives such a metal moments that the real one lacks, so this one's may not be real.", "This is the lowest state found from 13 collinear starts. The list's distances and energies, per Ni, are from rougher runs with fewer k-points, on the structure relaxed from parallel spins. With the two compared states relaxed and with the full k-points, this state lies 1.4 meV per Ni below the state without moments."]}}